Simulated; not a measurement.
{"material": "amorphous Si₀.₇Al₀.₃O₁.₈₅ on monolayer MoS₂", "family": "amorphous insulators on monolayer channels", "design": {"channel": "MoS2", "host": "Si", "guest": "Al", "share": 0.3, "nitrogen": 0}, "what": "one periodic stack of amorphous Si₀.₇Al₀.₃O₁.₈₅ and monolayer MoS₂, with two interfaces", "formula": "Al14Mo12H8O89S24Si32", "method": "A stack is periodic, with one perfect trigonal prismatic sheet of 12 formula units between the two faces of a film of the insulator. The film was melted and quenched alone by the learned potential PET-MAD, with every mass set to 25 u, and four hydrogens on each face, which extra anions balance (two H₂O in an oxide). Restraints kept it within 21 Å, the anions apart, and each hydrogen on an anion near its face. That potential, with D3's dispersion, laid the sheet on the film and set the stack's height. Then r²SCAN+rVV10 relaxed its atoms for up to about eight steps at Γ, and r²SCAN at one other k-point lined up the sheet and the film's middle by the potentials at their atoms. The insulator's edges are medians over 6 cells of the glass alone, which PET-MAD quenched and r²SCAN relaxed. They are from PBE0 with 1/ε∞ of exact exchange, in one snapshot of PET-MAD's zero-point and 300 K vibrations. The sheet is cut from the 2H crystal, as r²SCAN+rVV10 relaxes that. Its edges are the free sheet's in HSE06, each moved as spin–orbit coupling moves r²SCAN's. The code is our DFT code, but for the crystal, the spin–orbit shifts and the glass's ε∞, which are VASP's.", "check_against_measurements": {"summary": "This method failed its check, against 20 barriers for holes by photoemission on MoS₂ and WS₂ of one or more layers. A change of insulator was 1.31 eV off (root mean square), where 0.5 was allowed and predicting no change gives 1.28. The values were 1.0 eV off, and the worst, one each of TiO₂ and ZnO, 2.5 eV. Three changes of channel on silica were 0.95 eV off, against 0.57. Six conduction edges by internal photoemission were from 0.4 eV too low to 1.4 eV too high. These figures are from before hydrogen was tethered to the anions in the melt. The channel's gap, which the barrier for electrons subtracts, is unchecked, as are the density, the permittivity and the bonds.", "properties": {}}, "caveats": ["The barriers rest on the dipoles of the film's faces, which the potential and the assumed amount of hydrogen set, and the standard errors leave that out. The potential feels no long-range field, and nothing keeps a film unpolarised. So a stack's barriers are for the film's middle, between faces whose own can differ by 2 eV. An insulator that is grown on a sheet may meet it quite differently, and its screening of the sheet's gap isn't included.", "A stack has a gap if r²SCAN gives it over 0.3 eV at its one k-point. The others are averaged in, and the mean is unsound if they are the majority.", "By our own rule, a cell is partly crystallised if its cations' strongest Bragg peak is over half a perfect crystal's. Glassy ones have 0.15 to 0.4 of it, and some lie between.", "The hybrid's gaps of these glasses can miss those of real films by about 2 eV either way. Silica's is 9.9 eV against a measured 8.9 (Afanas'ev and Stesmans, 2000).", "The quick quench leaves defects in some films, such as molecules of water, or silicon with under four anions."], "against_photoemission": "This very pair wasn't compared. In the check's SiO₂ on monolayer MoS₂, the insulator's conduction edge over the channel's valence edge is 1.41 eV above one group's measured value. In the check's SiO₂ on multilayer MoS₂, the insulator's conduction edge over the channel's valence edge is 0.97 eV above one group's measured value. This design may miss by another amount.", "this_stack": {"electron_barrier_ev": 2.829, "hole_barrier_ev": 4.02, "r2scan_gap_at_one_k_point_ev": 2.134}, "mean_of_all_stacks": {"electron_barrier_ev": 3.076, "hole_barrier_ev": 3.774, "percent_with_a_gap": 93.75}, "partly_crystallised": false, "strongest_bragg_peak_of_the_cations": 0.203, "closest_pair_across_without_hydrogen": {"atoms": "S–O", "angstrom": 2.89}, "hydrogens_on_no_anion": 0, "oxygens_with_two_or_more_hydrogens": 0, "silicons_with_under_four_anions": 0, "quench_ps": 13.8, "structure_from_learned_potential": {"lattice_angstrom": [[11.0, 0.0, 0.0], [-5.5, 9.526, 0.0], [0.0, 0.0, 27.888]], "sites_fractional": [["Mo", 0.1677, 0.6668, 0.0489], ["S", 0.8323, 0.3324, 0.9931], ["S", 0.8344, 0.3331, 0.1045], ["Mo", 0.3344, 0.9998, 0.0493], ["S", 0.0004, 0.6669, 0.9936], ["S", 0.0008, 0.6659, 0.1049], ["Mo", 0.168, 0.1663, 0.0489], ["S", 0.8331, 0.834, 0.995], ["S", 0.8341, 0.8336, 0.1057], ["Mo", 0.3351, 0.4994, 0.0486], ["S", 0.9996, 0.1642, 0.9934], ["S", 0.0022, 0.1686, 0.1044], ["Mo", 0.5003, 0.8327, 0.0495], ["S", 0.1682, 0.5005, 0.9931], ["S", 0.1673, 0.4985, 0.1034], ["Mo", 0.501, 0.3326, 0.0491], ["S", 0.1673, 0.9988, 0.9936], ["S", 0.1681, 0.0006, 0.1051], ["Mo", 0.6664, 0.6656, 0.0499], ["S", 0.3353, 0.3327, 0.9931], ["S", 0.3344, 0.3333, 0.1045], ["Mo", 0.8332, 0.0002, 0.0499], ["S", 0.5019, 0.6672, 0.9936], ["S", 0.4992, 0.6658, 0.1052], ["Mo", 0.6663, 0.1659, 0.0492], ["S", 0.3349, 0.8339, 0.9935], ["S", 0.3335, 0.8329, 0.105], ["Mo", 0.8333, 0.4994, 0.049], ["S", 0.5004, 0.1659, 0.9935], ["S", 0.5005, 0.1665, 0.105], ["Mo", 0.0009, 0.8333, 0.0496], ["S", 0.667, 0.5003, 0.9935], ["S", 0.6671, 0.4986, 0.1052], ["Mo", 0.0001, 0.3324, 0.0482], ["S", 0.6668, 0.9993, 0.9939], ["S", 0.6661, 0.0001, 0.1053], ["O", 0.8358, 0.9012, 0.4648], ["O", 0.7362, 0.5627, 0.6239], ["Si", 0.024, 0.7124, 0.4418], ["O", 0.9501, 0.4831, 0.7607], ["Si", 0.3979, 0.8595, 0.3037], ["O", 0.4514, 0.7991, 0.6451], ["O", 0.6824, 0.3659, 0.7735], ["O", 0.2901, 0.5603, 0.4157], ["O", 0.3102, 0.6437, 0.5018], ["Si", 0.946, 0.4659, 0.8199], ["O", 0.169, 0.561, 0.2054], ["O", 0.8074, 0.6143, 0.7354], ["O", 0.0245, 0.3484, 0.3752], ["Al", 0.6533, 0.7833, 0.3903], ["Si", 0.4516, 0.0719, 0.481], ["O", 0.0443, 0.4575, 0.5516], ["Al", 0.8406, 0.649, 0.576], ["O", 0.386, 0.2807, 0.8036], ["O", 0.0443, 0.0823, 0.4113], ["Si", 0.8871, 0.8011, 0.3181], ["Al", 0.5944, 0.0163, 0.3876], ["Si", 0.4448, 0.2057, 0.389], ["O", 0.7932, 0.4064, 0.6833], ["O", 0.4907, 0.6447, 0.3573], ["O", 0.0122, 0.2474, 0.6066], ["O", 0.8207, 0.4955, 0.5421], ["O", 0.5487, 0.9412, 0.3276], ["Si", 0.8403, 0.878, 0.6771], ["Si", 0.3657, 0.8723, 0.6227], ["Si", 0.6608, 0.2704, 0.8203], ["Si", 0.2002, 0.4361, 0.8454], ["O", 0.1511, 0.5122, 0.6368], ["O", 0.0147, 0.7412, 0.5923], ["O", 0.1484, 0.3295, 0.8918], ["Si", 0.6733, 0.4124, 0.6478], ["O", 0.7209, 0.4172, 0.2474], ["Si", 0.8892, 0.7135, 0.8448], ["Si", 0.2475, 0.2558, 0.7733], ["O", 0.0884, 0.6469, 0.2843], ["O", 0.0585, 0.848, 0.3321], ["O", 0.9101, 0.0468, 0.6739], ["O", 0.8992, 0.5717, 0.842], ["O", 0.9677, 0.1099, 0.2141], ["Si", 0.0658, 0.779, 0.6484], ["O", 0.4563, 0.5657, 0.6607], ["O", 0.7525, 0.9849, 0.3907], ["Si", 0.2826, 0.5127, 0.4722], ["O", 0.0161, 0.1989, 0.3022], ["Al", 0.0024, 0.3357, 0.4359], ["O", 0.8188, 0.3067, 0.8346], ["O", 0.8872, 0.3762, 0.4734], ["O", 0.6508, 0.3003, 0.6022], ["O", 0.1393, 0.3694, 0.4725], ["O", 0.5101, 0.829, 0.4116], ["O", 0.5502, 0.5702, 0.7523], ["Al", 0.6035, 0.3504, 0.5401], ["O", 0.872, 0.7403, 0.9011], ["O", 0.7261, 0.1569, 0.5477], ["O", 0.5196, 0.1196, 0.8062], ["O", 0.24, 0.8801, 0.6522], ["O", 0.2878, 0.7907, 0.5753], ["Si", 0.0136, 0.0829, 0.2662], ["O", 0.8802, 0.1578, 0.4556], ["Si", 0.6527, 0.1471, 0.5997], ["Si", 0.1937, 0.6012, 0.2614], ["O", 0.2623, 0.3499, 0.3482], ["O", 0.5056, 0.6605, 0.5748], ["O", 0.1791, 0.3392, 0.8002], ["O", 0.5424, 0.4692, 0.2962], ["Al", 0.03, 0.4859, 0.6818], ["O", 0.2791, 0.0554, 0.8555], ["Si", 0.121, 0.0078, 0.8335], ["O", 0.7581, 0.7025, 0.815], ["O", 0.3432, 0.9101, 0.483], ["O", 0.0336, 0.0382, 0.8745], ["O", 0.0946, 0.4989, 0.8403], ["O", 0.5016, 0.4136, 0.565], ["Si", 0.6814, 0.5357, 0.263], ["Si", 0.5311, 0.7106, 0.6327], ["Si", 0.3855, 0.6945, 0.3845], ["O", 0.3579, 0.7358, 0.2649], ["Si", 0.9143, 0.1868, 0.6554], ["Si", 0.4248, 0.4998, 0.5574], ["O", 0.3693, 0.1352, 0.4423], ["O", 0.8226, 0.6524, 0.2912], ["Al", 0.757, 0.1884, 0.4885], ["Si", 0.9518, 0.4938, 0.5181], ["O", 0.8982, 0.9258, 0.2851], ["O", 0.6607, 0.6154, 0.2171], ["Al", 0.2594, 0.7602, 0.5176], ["O", 0.9705, 0.3096, 0.6945], ["O", 0.6209, 0.3996, 0.4789], ["O", 0.0681, 0.6528, 0.4916], ["O", 0.6337, 0.6624, 0.4422], ["Si", 0.118, 0.3414, 0.3314], ["O", 0.1632, 0.0883, 0.2671], ["O", 0.3584, 0.5648, 0.8525], ["Si", 0.4245, 0.1797, 0.834], ["O", 0.5997, 0.0911, 0.4533], ["Al", 0.4566, 0.4543, 0.7041], ["O", 0.7028, 0.8061, 0.6408], ["Al", 0.2139, 0.0086, 0.3077], ["O", 0.5504, 0.1563, 0.3727], ["Al", 0.1011, 0.7059, 0.3412], ["Al", 0.5392, 0.4726, 0.4516], ["O", 0.2595, 0.4198, 0.5682], ["Si", 0.8043, 0.469, 0.7374], ["O", 0.7539, 0.144, 0.6399], ["O", 0.5417, 0.3684, 0.6806], ["Si", 0.8858, 0.0296, 0.4279], ["Al", 0.4388, 0.4609, 0.3423], ["O", 0.2862, 0.1103, 0.3623], ["O", 0.1203, 0.8776, 0.436], ["O", 0.0372, 0.8412, 0.8249], ["Si", 0.1211, 0.4097, 0.5931], ["O", 0.7758, 0.8269, 0.7308], ["O", 0.5696, 0.2922, 0.8641], ["O", 0.7706, 0.7137, 0.5327], ["O", 0.4936, 0.0299, 0.6094], ["O", 0.2952, 0.7506, 0.3525], ["O", 0.3248, 0.9491, 0.2924], ["O", 0.4968, 0.1676, 0.5264], ["O", 0.1377, 0.0888, 0.7831], ["O", 0.8667, 0.6738, 0.4516], ["O", 0.0333, 0.6444, 0.6809], ["O", 0.4096, 0.4818, 0.4899], ["O", 0.4857, 0.3756, 0.3926], ["O", 0.2917, 0.3169, 0.7212], ["Al", 0.1786, 0.0435, 0.4167], ["O", 0.178, 0.4743, 0.2948], ["Si", 0.7138, 0.6776, 0.7584], ["O", 0.7973, 0.7818, 0.3651], ["O", 0.969, 0.8471, 0.6668], ["O", 0.0351, 0.6305, 0.3961], ["Si", 0.7793, 0.7375, 0.4773], ["H", 0.9389, 0.0358, 0.1909], ["H", 0.6506, 0.3388, 0.2296], ["H", 0.0834, 0.4769, 0.1971], ["H", 0.5675, 0.5981, 0.2109], ["H", 0.0644, 0.1352, 0.8829], ["H", 0.1476, 0.3704, 0.9222], ["H", 0.4284, 0.5736, 0.8297], ["H", 0.9015, 0.838, 0.9068]]}, "structure_after_r2scan": {"lattice_angstrom": [[11.0, 0.0, 0.0], [-5.5, 9.526, 0.0], [0.0, 0.0, 27.888]], "sites_fractional": [["Mo", 0.1634, 0.6646, 0.0464], ["S", 0.8292, 0.3308, 0.9903], ["S", 0.8307, 0.3313, 0.1025], ["Mo", 0.3301, 0.9974, 0.0468], ["S", 0.9969, 0.6651, 0.9907], ["S", 0.9972, 0.6639, 0.1028], ["Mo", 0.1638, 0.1641, 0.0465], ["S", 0.8293, 0.8323, 0.9924], ["S", 0.8302, 0.831, 0.1036], ["Mo", 0.3306, 0.4972, 0.0463], ["S", 0.9952, 0.1619, 0.9908], ["S", 0.9979, 0.1655, 0.1023], ["Mo", 0.4964, 0.8305, 0.047], ["S", 0.1636, 0.4978, 0.9902], ["S", 0.1629, 0.4964, 0.1013], ["Mo", 0.4975, 0.331, 0.0466], ["S", 0.1631, 0.9969, 0.9906], ["S", 0.1638, 0.9981, 0.1028], ["Mo", 0.6632, 0.6639, 0.0473], ["S", 0.331, 0.3304, 0.9904], ["S", 0.3306, 0.331, 0.1025], ["Mo", 0.8293, 0.9977, 0.0476], ["S", 0.4978, 0.6647, 0.9908], ["S", 0.4956, 0.663, 0.103], ["Mo", 0.6632, 0.1643, 0.0467], ["S", 0.3307, 0.8314, 0.9907], ["S", 0.3293, 0.8304, 0.1028], ["Mo", 0.8303, 0.4979, 0.0465], ["S", 0.4967, 0.1639, 0.9906], ["S", 0.4969, 0.1645, 0.1027], ["Mo", 0.9969, 0.831, 0.0471], ["S", 0.6639, 0.4987, 0.9906], ["S", 0.6637, 0.4968, 0.1028], ["Mo", 0.9961, 0.3304, 0.046], ["S", 0.6632, 0.9972, 0.9911], ["S", 0.6623, 0.9978, 0.1032], ["O", 0.8361, 0.9002, 0.4645], ["O", 0.7376, 0.5637, 0.6244], ["Si", 0.0278, 0.7155, 0.4431], ["O", 0.9436, 0.4784, 0.7619], ["Si", 0.4022, 0.86, 0.3054], ["O", 0.4522, 0.7963, 0.6438], ["O", 0.6751, 0.3647, 0.7731], ["O", 0.2954, 0.5664, 0.4189], ["O", 0.3092, 0.6384, 0.506], ["Si", 0.9367, 0.4594, 0.8212], ["O", 0.1799, 0.5611, 0.207], ["O", 0.8024, 0.6118, 0.7347], ["O", 0.0299, 0.3534, 0.3772], ["Al", 0.6591, 0.7857, 0.3927], ["Si", 0.4524, 0.0679, 0.4816], ["O", 0.0477, 0.4559, 0.5519], ["Al", 0.8453, 0.649, 0.5772], ["O", 0.3767, 0.2788, 0.8009], ["O", 0.0482, 0.0856, 0.4125], ["Si", 0.891, 0.8041, 0.3191], ["Al", 0.6008, 0.0192, 0.3884], ["Si", 0.4481, 0.2059, 0.3905], ["O", 0.7945, 0.4067, 0.6837], ["O", 0.4949, 0.6464, 0.3597], ["O", 0.0168, 0.2491, 0.6086], ["O", 0.8279, 0.4997, 0.5431], ["O", 0.5532, 0.9418, 0.329], ["Si", 0.8421, 0.8785, 0.6783], ["Si", 0.369, 0.8747, 0.6238], ["Si", 0.6494, 0.2672, 0.8199], ["Si", 0.1933, 0.4303, 0.8436], ["O", 0.1463, 0.5157, 0.638], ["O", 0.0185, 0.7394, 0.5946], ["O", 0.1509, 0.3212, 0.8891], ["Si", 0.6746, 0.4138, 0.6484], ["O", 0.7236, 0.4265, 0.2448], ["Si", 0.8839, 0.7109, 0.8437], ["Si", 0.2388, 0.2537, 0.7703], ["O", 0.0941, 0.6466, 0.2858], ["O", 0.0621, 0.8498, 0.3329], ["O", 0.9124, 0.0472, 0.6752], ["O", 0.8941, 0.5691, 0.8426], ["O", 0.9745, 0.1245, 0.2177], ["Si", 0.0675, 0.7783, 0.6508], ["O", 0.4579, 0.5623, 0.6577], ["O", 0.7584, 0.9896, 0.3913], ["Si", 0.2865, 0.5121, 0.4745], ["O", 0.0206, 0.1978, 0.3066], ["Al", 0.0073, 0.3364, 0.4378], ["O", 0.8061, 0.3014, 0.835], ["O", 0.8931, 0.379, 0.4743], ["O", 0.6526, 0.3014, 0.6028], ["O", 0.1455, 0.3663, 0.4731], ["O", 0.5179, 0.8326, 0.4135], ["O", 0.5458, 0.5696, 0.7503], ["Al", 0.5922, 0.3381, 0.5426], ["O", 0.8709, 0.7417, 0.8997], ["O", 0.7243, 0.159, 0.5487], ["O", 0.5092, 0.1176, 0.8045], ["O", 0.2419, 0.8766, 0.6539], ["O", 0.2979, 0.8083, 0.5738], ["Si", 0.0185, 0.087, 0.2681], ["O", 0.8836, 0.159, 0.4575], ["Si", 0.6559, 0.1489, 0.6018], ["Si", 0.1992, 0.6005, 0.2628], ["O", 0.2677, 0.3539, 0.3515], ["O", 0.5133, 0.6638, 0.5739], ["O", 0.1701, 0.337, 0.797], ["O", 0.5486, 0.4706, 0.2991], ["Al", 0.0255, 0.4853, 0.6839], ["O", 0.2663, 0.0527, 0.8525], ["Si", 0.1096, 0.004, 0.8295], ["O", 0.7487, 0.6948, 0.8149], ["O", 0.3483, 0.9043, 0.4792], ["O", 0.0184, 0.0332, 0.869], ["O", 0.0829, 0.4877, 0.8421], ["O", 0.4989, 0.4093, 0.5677], ["Si", 0.6835, 0.5413, 0.2639], ["Si", 0.5352, 0.7112, 0.6321], ["Si", 0.3917, 0.6982, 0.3869], ["O", 0.3626, 0.7354, 0.2671], ["Si", 0.9188, 0.1886, 0.6573], ["Si", 0.4271, 0.5002, 0.5598], ["O", 0.3716, 0.1338, 0.4434], ["O", 0.8258, 0.6552, 0.2924], ["Al", 0.7613, 0.1917, 0.4899], ["Si", 0.9569, 0.4966, 0.5192], ["O", 0.9028, 0.9286, 0.2859], ["O", 0.6596, 0.6269, 0.2208], ["Al", 0.2643, 0.7615, 0.5173], ["O", 0.9734, 0.3106, 0.6965], ["O", 0.6191, 0.3919, 0.4821], ["O", 0.0733, 0.6553, 0.4925], ["O", 0.6374, 0.66, 0.4438], ["Si", 0.123, 0.3433, 0.3339], ["O", 0.1677, 0.0916, 0.2685], ["O", 0.3484, 0.5643, 0.8496], ["Si", 0.4128, 0.1764, 0.8317], ["O", 0.6043, 0.0946, 0.4551], ["Al", 0.4537, 0.452, 0.7029], ["O", 0.7059, 0.8078, 0.6412], ["Al", 0.2177, 0.01, 0.3085], ["O", 0.5538, 0.1565, 0.3743], ["Al", 0.1058, 0.7081, 0.3421], ["Al", 0.5433, 0.4707, 0.4542], ["O", 0.2624, 0.4229, 0.5711], ["Si", 0.8001, 0.4671, 0.7382], ["O", 0.7597, 0.1476, 0.641], ["O", 0.5419, 0.3675, 0.6807], ["Si", 0.8896, 0.0321, 0.4289], ["Al", 0.4441, 0.4633, 0.3447], ["O", 0.2898, 0.1112, 0.3635], ["O", 0.1204, 0.8813, 0.4386], ["O", 0.0269, 0.8372, 0.8205], ["Si", 0.1226, 0.4121, 0.595], ["O", 0.7747, 0.8261, 0.7314], ["O", 0.556, 0.2892, 0.8626], ["O", 0.7783, 0.7177, 0.5342], ["O", 0.4983, 0.0345, 0.6145], ["O", 0.3006, 0.7528, 0.3547], ["O", 0.3272, 0.9481, 0.2944], ["O", 0.4849, 0.1559, 0.5287], ["O", 0.1291, 0.086, 0.7789], ["O", 0.8688, 0.672, 0.4529], ["O", 0.0327, 0.6455, 0.6844], ["O", 0.4143, 0.4825, 0.4923], ["O", 0.4897, 0.3755, 0.3951], ["O", 0.2863, 0.3164, 0.7182], ["Al", 0.1816, 0.0459, 0.418], ["O", 0.1822, 0.4724, 0.2958], ["Si", 0.7089, 0.6747, 0.7581], ["O", 0.8026, 0.786, 0.3665], ["O", 0.971, 0.8482, 0.6679], ["O", 0.0407, 0.6358, 0.3972], ["Si", 0.7834, 0.7382, 0.4785], ["H", 0.9644, 0.0708, 0.1893], ["H", 0.6665, 0.3616, 0.2204], ["H", 0.0986, 0.4771, 0.1961], ["H", 0.567, 0.6092, 0.2134], ["H", 0.053, 0.1301, 0.8788], ["H", 0.1564, 0.3595, 0.9205], ["H", 0.4245, 0.5682, 0.8311], ["H", 0.8889, 0.8363, 0.9045]]}, "definitions": "The barrier for holes is the channel's valence edge less the insulator's, and that for electrons is the insulator's conduction edge less the channel's. By our own rule, the glass's valence edge passes over one filled level for every 20 anions, which in oxides usually puts it 0.2 to 0.7 eV under the highest, and with nitrogen can put it further. Its conduction edge passes over up to as many empty levels that are spread over fewer than ten atoms.", "run_times": ["r²SCAN and HSE06 on the channel in our DFT code, 2 runs (3 to 12 atoms): 8 to 30 s each on 16 vCPUs (AMD EPYC, Intel Xeon).", "melt, quench and vibrations of the glass with PET-MAD, 6 runs (114 atoms): 998 to 3,211 s each on 4 vCPUs (AMD EPYC, Intel Xeon).", "r²SCAN relaxation of the glass in our DFT code, 6 runs (114 atoms): 89 to 119 s each on 16 vCPUs (AMD EPYC).", "levels of the glass in our DFT code, once with HSE06 and twice with dielectric-dependent PBE0, 6 runs (114 atoms): 182 to 553 s each on 16 vCPUs (AMD EPYC).", "melt and quench of the film with PET-MAD, 16 runs (143 atoms): 2,276 to 3,042 s each on 4 vCPUs (AMD EPYC).", "relaxation of the sheet on the film with PET-MAD and D3, 16 runs (179 atoms): 385 to 2,686 s each on 4 vCPUs (AMD EPYC).", "r²SCAN+rVV10 relaxation of the stack in our DFT code, 16 runs (179 atoms): 62 to 176 s each on 16 vCPUs (AMD EPYC, Intel Xeon)."]}